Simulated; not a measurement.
{"case": "Pt in place of Ni at the interface of NiGe(212) on Ge(001)", "method": "The results below are calculated by density functional theory, and not measured. Each follows the name of its functional. The learned potential PET-MAD relaxed 236 starting structures. From its lowest, r²SCAN in our DFT code (PAW, 500 eV, Gaussian smearing of 0.1 eV) relaxed 18 to 0.02 eV/Å on a shifted 3×3 k-mesh, and gave the listed sites' values on 6×5. The slab has a dipole correction. Its two ends are held, at the distance that PET-MAD's relaxation or else the clean cell gave, unless r²SCAN's stress across it was over 0.3 GPa and so reset that. HSE06, also in our DFT code, ran on the whole cell at r²SCAN's structures. Its value is its difference from r²SCAN on 2×2, added to r²SCAN's. Taking that on 2×2 with another shift instead moves the energies and shifts that are given by up to 0.02 eV. For 3 of HSE06's sites our DFT code warned that a state with a gap or unpaired electrons might lie lower, which wasn't pursued. Band edges are the bulk crystal's in the same functional, placed in the cell by the potential at its atoms. For the lower density, only each region's lowest site, and any undistorted rival of a distorted one, were relaxed again by r²SCAN in a wider cell, with spin where they had it and values on 2×4. The meshes leave a change of under about 0.03 eV between the densities unresolved. A site has spin only where a moment is given. Nothing has spin–orbit coupling.", "check_against_measurements": "This method failed its check against measurements: r²SCAN missed 14 segregation and partition energies at silicides and germanides by 0.46 eV (root mean square), against 0.28 eV for guessing zero, though nearly all of those rest on one study each and about half weren't at equilibrium. Its shifts at the lowest site missed 22 measured changes in the effective barrier, mostly at unknown densities of dopant, by 0.26 eV, against 0.29 eV for guessing no change, and had the right sign for only 11 of the 15 that were 0.1 eV or more. No measurement tested the segregation energy from the semiconductor's interior, which site is lowest, the barriers themselves, or any value in HSE06 or at the lower density.", "numerical_checks": "In 24 cases at contacts, r²SCAN single points in VASP came within 0.08 eV of our DFT code's for one segregation energy each and any shift, and a finer k-mesh moved those by up to 0.04 eV. A longer search found no lower site for that energy but for a form of Se in Si that only a dense sheet can take. A slab thinner by a fifth moved four dopants' energies at one contact by up to 0.07 eV from the semiconductor's interior and 0.13 eV from the metal's.", "limits": "This is one ordered interface at 0 K, with one dopant atom in each cell. It has no steps, dislocations, vacancies, clusters or second phases, which can dominate a real sample, and nothing tests whether so much of the dopant would dissolve.", "interface": "Calculated figures here are r²SCAN's, unless another method is named. NiGe (MnP type, space group Pnma, with a = 5.31, b = 3.45 and c = 5.80 Å before straining) is laid with its (212) face on Ge(001), and its [−1 0 1] direction along the semiconductor's [1 −1 0]. The semiconductor has r²SCAN's own lattice, and the contact is strained to fit it, by +2.1% along that direction and +1.1% across it, with a shear strain of 2.2%. That leaves it under a mean tension of 3.5 GPa, which a relaxed film lacks. That stress lowers a dopant's energy inside the contact by about 0.11 eV for each 5 Å³ that it adds, and does the opposite for one that shrinks the crystal. This orientation was picked because it fits a small cell, and needn't be the one in which a real film grows. The Ge ends in a plane of 3 Ge (a whole one has 4), with 1 bond between those atoms. The next plane has 1 Ni, and the one over it 4 Ni and 4 Ge. At the interface, 1 Ni lies off the contact's own sites, and is counted with it. The bonds from the semiconductor to the contact, up to 1.2 times the sum of the covalent radii, are 10 Ge–Ni of 2.33 to 2.55 Å and 3 Ge–Ge of 2.63 to 2.83 Å. The slab has 30 Å of the semiconductor under 17 Å of the contact. The contact's far face is held on the strained crystal's sites, and is bare. Hydrogen closes every bond of the semiconductor's far face. The learned potential PET-MAD searched over where each crystal ends and how the two lie, with single atoms of Ni and Ge added or removed, and r²SCAN relaxed 10 of its lowest structures. The lowest of those was taken. Short anneals with that potential then found no lower arrangement of the same atoms. The search may have missed a lower structure, and kept only abrupt ones, so any mixing or further reaction of the two crystals is left out. The structure wasn't compared with a measured one.", "definitions": "The segregation energy is that of the cell with Pt on the lowest site found at the interface, less that with it on the lowest found in one side's interior, both in place of Ni. It is negative where the dopant prefers the interface, which reaches from about 3.6 Å under the boundary to 3.9 Å over it. The boundary is the height at which Ge, below, meets NiGe. The energies in sites count from that lowest site at the interface. Every cell is neutral and has one dopant, so in an interior too the dopants form a sheet. Its carriers can pass to the other side, 1 to 2 nm away, so that reference isn't a bulk crystal's at a set Fermi level. The shift is the doped cell's barrier for electrons less the clean cell's, from the electrostatic potential at the deep atoms of each side, so that it includes any band bending in the first 1 to 2 nm. The barrier for holes changes by as much the other way. A barrier lies between the Fermi level and a band edge of bulk Ge, and is negative where the Fermi level is in that band. Pt was also tried in place of Ge or as an interstitial, with DFT only where the potential put that near the lowest. Sites that replace different atoms are compared at the chemical potentials that the crystals Ge and NiGe set.", "warnings": ["HSE06 had a coarse k-mesh here, on which other contacts' shifts were up to about 0.1 eV off.", "In r²SCAN the fit leaves NiGe under a mean tension of 3.5 GPa, which can move a misfitting dopant's energy there by tenths of an eV from a relaxed film's.", "Some of these results are doubtful; see the notes after them."], "dopant_density_in_1e14_per_cm2": 1.55, "segregation_energy_eV": {"from the interior of NiGe": {"r2SCAN": -0.17, "HSE06": -0.15}}, "electron_barrier_shift_eV": {"r2SCAN": -0.01, "HSE06": -0.01}, "lowest_site_at_the_interface": {"relaxed_in": "r2SCAN", "place": "the second atomic layer of NiGe", "sort": "in place of Ni", "height_over_the_boundary_A": 1.8, "neighbours": "6 Ge at 2.46 to 2.62 Å and 3 Ni at 2.84 to 2.94 Å", "replaces_atom": 99}, "barriers_eV": {"r2SCAN": {"clean": {"for electrons": 0.35, "for holes": 0.01}, "doped": {"for electrons": 0.34, "for holes": 0.02}}, "HSE06": {"clean": {"for electrons": 0.61, "for holes": 0.13}, "doped": {"for electrons": 0.6, "for holes": 0.14}}}, "at_a_lower_density_in_r2SCAN": {"dopant_density_in_1e14_per_cm2": 0.78, "segregation_energy_eV": {"from the interior of NiGe": -0.19}, "electron_barrier_shift_eV": -0.01, "neighbours_at_the_interface": "6 Ge at 2.48 to 2.62 Å and 3 Ni at 2.83 to 2.94 Å"}, "over_all_sorts_of_site_in_r2SCAN": {"lowest_sort": {"at the interface": "in place of Ni", "inside Ge": "in place of Ge", "inside NiGe": "in place of Ni"}, "segregation_energy_eV": {"from the interior of Ge": -1.62, "from the interior of NiGe": -0.17}, "electron_barrier_shift_eV": -0.01}, "sites": [{"relaxed_in": "r2SCAN", "place": "the interior of Ge", "sort": "in place of Ge", "height_over_the_boundary_A": -14.3, "neighbours": "4 Ge at 2.40 to 2.41 Å", "replaces_atom": 51, "counts_as_the_interface": false, "energy_eV": {"r2SCAN": 1.62}, "raises_the_upper_ends_levels_against_the_lowers_by_eV": {"r2SCAN": 0.18}}, {"relaxed_in": "r2SCAN", "place": "the second atomic layer of NiGe", "sort": "in place of Ni", "height_over_the_boundary_A": 1.6, "neighbours": "6 Ge at 2.37 to 2.59 Å and 2 Ni at 2.66 to 2.81 Å", "replaces_atom": 96, "counts_as_the_interface": true, "energy_eV": {"r2SCAN": 0.16}, "electron_barrier_shift_eV": {"r2SCAN": 0.01}}, {"relaxed_in": "r2SCAN", "place": "the second atomic layer of NiGe", "sort": "in place of Ni", "height_over_the_boundary_A": 1.8, "neighbours": "6 Ge at 2.46 to 2.62 Å and 3 Ni at 2.84 to 2.94 Å", "replaces_atom": 99, "counts_as_the_interface": true, "energy_eV": {"r2SCAN": 0.0, "HSE06": 0.0}, "electron_barrier_shift_eV": {"r2SCAN": -0.01, "HSE06": -0.01}}, {"relaxed_in": "r2SCAN", "place": "the third atomic layer of NiGe", "sort": "in place of Ni", "height_over_the_boundary_A": 2.4, "neighbours": "6 Ge at 2.44 to 2.61 Å and 2 Ni at 2.80 to 2.85 Å", "replaces_atom": 105, "counts_as_the_interface": true, "energy_eV": {"r2SCAN": 0.07, "HSE06": 0.07}, "electron_barrier_shift_eV": {"r2SCAN": 0.01, "HSE06": 0.01}}, {"relaxed_in": "r2SCAN", "place": "the third atomic layer of NiGe", "sort": "in place of Ni", "height_over_the_boundary_A": 2.8, "neighbours": "6 Ge at 2.43 to 2.66 Å and 5 Ni at 2.72 to 2.89 Å", "replaces_atom": 106, "counts_as_the_interface": true, "energy_eV": {"r2SCAN": 0.2}, "electron_barrier_shift_eV": {"r2SCAN": -0.01}}, {"relaxed_in": "r2SCAN", "place": "the interior of NiGe", "sort": "in place of Ni", "height_over_the_boundary_A": 7.5, "neighbours": "6 Ge at 2.45 to 2.61 Å and 4 Ni at 2.79 to 2.86 Å", "replaces_atom": 130, "counts_as_the_interface": false, "energy_eV": {"r2SCAN": 0.17, "HSE06": 0.15}}, {"relaxed_in": "r2SCAN", "place": "the interior of NiGe", "sort": "in place of Ni", "height_over_the_boundary_A": 8.4, "neighbours": "6 Ge at 2.43 to 2.60 Å and 4 Ni at 2.82 to 2.85 Å", "replaces_atom": 129, "counts_as_the_interface": false, "energy_eV": {"r2SCAN": 0.17}}], "change_in_an_electrons_potential_energy": {"about": "In r²SCAN, with the dopant on that lowest site: the median over the other atoms in slices of 4 Å, against the deep atoms of Ge.", "height_over_the_boundary_A": [-29, -26, -22, -19, -14, -10, -6, -2, 2, 6, 10, 14, 17], "eV": [0.0, 0.0, 0.0, 0.0, 0.0, 0.0, 0.0, 0.0, -0.02, 0.0, 0.01, 0.01, 0.01]}, "structures": {"about": "Cartesian positions in Å, both relaxed in r²SCAN. The doped one has the lowest site at the interface, and began from PET-MAD's relaxed structure. Atoms count from 1.", "cell": [[-8.0261, 0.0, 0.0], [-4.013, -8.0261, 0.0], [0.0, 0.0, 61.3178]], "boundary_z": 37.63, "held_atoms": [1, 2, 8, 9, 15, 16, 22, 23, 29, 30, 31, 32, 33, 34, 35, 36, 161, 164, 165, 169, 170, 171, 172, 173, 174, 175, 176], "clean": ["Ge -8.327 -8.018 7.884", "Ge -7.975 -6.011 9.213", "Ge -1.960 -1.998 10.627", "Ge -6.022 -8.018 12.041", "Ge -8.028 -4.005 13.458", "Ge -8.022 -1.999 14.876", "Ge -6.016 -6.011 16.294", "Ge -4.314 -8.018 7.884", "Ge -3.962 -6.011 9.213", "Ge -5.973 -1.998 10.627", "Ge -10.035 -8.018 12.041", "Ge -4.015 -4.005 13.458", "Ge -4.009 -1.999 14.876", "Ge -10.029 -6.011 16.294", "Ge -4.315 -4.005 7.884", "Ge -3.962 -1.998 9.213", "Ge -9.986 -6.011 10.627", "Ge -2.009 -4.005 12.041", "Ge -8.028 -8.018 13.458", "Ge -8.022 -6.012 14.875", "Ge -2.003 -1.999 16.295", "Ge -8.328 -4.005 7.884", "Ge -7.975 -1.998 9.213", "Ge -5.973 -6.011 10.627", "Ge -6.022 -4.005 12.041", "Ge -4.015 -8.018 13.458", "Ge -4.009 -6.012 14.875", "Ge -6.016 -1.999 16.295", "H -9.834 -8.018 7.622", "H -7.677 -8.018 6.501", "H -11.690 -8.018 6.501", "H -5.821 -8.017 7.622", "H -5.822 -4.005 7.623", "H -3.665 -4.005 6.501", "H -9.835 -4.005 7.624", "H -7.679 -4.005 6.500", "Ge -6.015 -4.005 17.713", "Ge -4.008 -8.018 19.131", "Ge -4.008 -6.013 20.551", "Ge -6.014 -1.999 21.969", "Ge -10.027 -8.019 23.389", "Ge -4.007 -4.003 24.806", "Ge -4.011 -2.003 26.234", "Ge -10.023 -6.007 27.647", "Ge -1.994 -4.003 29.072", "Ge -8.004 -8.020 30.460", "Ge -2.002 -4.006 17.713", "Ge -8.022 -8.018 19.131", "Ge -8.021 -6.012 20.551", "Ge -2.001 -1.997 21.968", "Ge -6.014 -8.020 23.393", "Ge -8.021 -4.004 24.802", "Ge -8.017 -2.002 26.226", "Ge -6.014 -6.004 27.632", "Ge -6.019 -4.021 29.079", "Ge -4.020 -8.000 30.472", "Ge -6.015 -8.018 17.712", "Ge -8.022 -4.006 19.133", "Ge -8.021 -1.998 20.549", "Ge -6.015 -6.014 21.972", "Ge -6.013 -4.005 23.386", "Ge -4.005 -8.019 24.811", "Ge -4.002 -6.007 26.223", "Ge -6.019 -2.006 27.660", "Ge -10.029 -8.014 29.065", "Ge -4.002 -4.009 30.489", "Ge -10.028 -8.018 17.712", "Ge -4.009 -4.006 19.133", "Ge -4.008 -1.998 20.549", "Ge -10.028 -6.012 21.971", "Ge -2.002 -4.002 23.385", "Ge -8.023 -8.022 24.812", "Ge -8.023 -6.008 26.220", "Ge -1.996 -2.002 27.644", "Ge -6.009 -8.009 29.038", "Ge -8.023 -4.017 30.513", "Ge -8.034 -6.051 31.919", "Ge -1.992 -2.015 33.305", "Ge -2.011 0.002 34.707", "Ge -7.992 -3.668 36.175", "Ge -8.164 -0.377 36.301", "Ge -4.005 -6.008 31.919", "Ge -6.003 -1.899 33.290", "Ge -6.072 -0.025 34.925", "Ge -4.024 -4.022 35.978", "Ge -3.429 -2.050 37.419", "Ge -3.994 -1.988 31.882", "Ge -10.035 -6.097 33.370", "Ge -9.957 -4.063 34.710", "Ge -7.950 -7.972 36.207", "Ge -7.044 -6.281 37.838", "Ge -8.019 -1.973 31.887", "Ge -6.021 -5.994 33.326", "Ge -6.053 -3.903 34.651", "Ge -4.537 -5.991 37.373", "Ni -3.204 -5.627 39.341", "Ni -7.289 -4.038 38.423", "Ni -4.328 -7.911 38.760", "Ni -4.584 -1.475 39.584", "Ge -2.176 -1.241 39.582", "Ge -4.894 -3.820 39.074", "Ge -9.565 -4.264 38.578", "Ge -6.861 -1.760 38.917", "Ni -7.002 -0.674 40.966", "Ni -7.122 -7.166 40.094", "Ni -8.598 -2.871 40.408", "Ni -4.529 -4.414 41.367", "Ge -10.191 -4.484 41.231", "Ge -4.729 -6.772 40.774", "Ge -9.454 -7.114 40.092", "Ge -6.961 -4.830 40.625", "Ni -6.887 -3.663 42.636", "Ni -2.888 -2.164 41.725", "Ni -8.452 -5.973 42.143", "Ni -4.403 -7.430 43.036", "Ge -10.069 -7.528 42.881", "Ge -8.555 -1.749 42.454", "Ge -5.249 -2.107 41.848", "Ge -6.780 -7.850 42.342", "Ni -2.790 -5.189 43.443", "Ge -5.151 -5.120 43.577", "Ni -8.927 -2.122 37.745", "Ni -6.776 -6.695 44.350", "Ni -4.292 -0.951 43.841", "Ni -8.276 -2.455 44.701", "Ge -5.925 -2.504 44.584", "Ge -8.430 -4.795 44.142", "Ge -2.634 -2.848 44.004", "Ni -2.655 -1.679 46.018", "Ni -6.696 -0.182 45.124", "Ni -4.187 -3.954 45.522", "Ni -8.161 -5.463 46.401", "Ge -5.807 -5.525 46.289", "Ge -8.330 -7.805 45.856", "Ge -1.021 -0.128 45.258", "Ge -10.541 -5.875 45.690", "Ni -2.521 -4.713 47.698", "Ni -6.574 -3.202 46.813", "Ni -4.065 -6.998 47.196", "Ni -4.039 -0.470 48.115", "Ge -1.688 -0.535 47.999", "Ge -4.190 -2.807 47.545", "Ge -8.928 -3.136 46.936", "Ge -6.416 -0.868 47.391", "Ni -10.414 -7.730 49.405", "Ni -6.454 -6.233 48.504", "Ni -7.957 -1.975 48.898", "Ni -3.908 -3.528 49.793", "Ge -9.568 -3.552 49.637", "Ge -4.073 -5.838 49.193", "Ge -8.797 -6.158 48.640", "Ge -6.293 -3.890 49.076", "Ni -6.317 -2.745 51.091", "Ni -2.323 -1.271 50.255", "Ni -7.833 -4.985 50.593", "Ni -3.788 -6.484 51.423", "Ge -9.451 -6.551 51.407", "Ge -7.968 -0.801 50.918", "Ge -4.679 -1.190 50.347", "Ge -6.164 -6.933 50.762", "Ni -6.199 -5.740 52.740", "Ni -2.194 -4.256 51.807", "Ni -7.706 -8.019 52.254", "Ni -7.701 -1.494 53.126", "Ge -5.348 -1.563 53.013", "Ge -7.874 -3.815 52.664", "Ge -4.553 -4.171 52.068", "Ge -1.996 -1.959 52.549", "Ni -2.071 -0.742 54.432", "Ni -10.135 -7.265 53.550", "Ni -3.611 -3.020 53.935", "Ni -7.586 -4.522 54.818", "Ge -5.234 -4.591 54.704", "Ge -7.746 -6.860 54.256", "Ge -4.461 -7.197 53.663", "Ge -9.975 -4.928 54.111"], "doped": ["Ge -8.327 -8.018 7.756", "Ge -7.975 -6.011 9.085", "Ge -1.959 -1.996 10.501", "Ge -6.019 -8.015 11.918", "Ge -8.025 -4.001 13.337", "Ge -8.018 -1.994 14.757", "Ge -6.011 -6.005 16.179", "Ge -4.314 -8.018 7.756", "Ge -3.962 -6.011 9.085", "Ge -5.972 -1.996 10.501", "Ge -10.032 -8.015 11.918", "Ge -4.012 -4.001 13.337", "Ge -4.005 -1.994 14.757", "Ge -10.024 -6.005 16.178", "Ge -4.315 -4.005 7.756", "Ge -3.962 -1.998 9.085", "Ge -9.985 -6.009 10.501", "Ge -2.006 -4.002 11.917", "Ge -8.025 -8.014 13.337", "Ge -8.018 -6.007 14.757", "Ge -1.998 -1.993 16.179", "Ge -8.328 -4.005 7.756", "Ge -7.975 -1.998 9.085", "Ge -5.972 -6.009 10.501", "Ge -6.019 -4.002 11.917", "Ge -4.012 -8.014 13.338", "Ge -4.005 -6.007 14.757", "Ge -6.011 -1.993 16.179", "H -9.834 -8.018 7.493", "H -7.677 -8.018 6.372", "H -11.690 -8.018 6.372", "H -5.821 -8.017 7.494", "H -5.822 -4.005 7.494", "H -3.665 -4.005 6.372", "H -9.835 -4.005 7.495", "H -7.679 -4.004 6.372", "Ge -6.009 -3.999 17.600", "Ge -4.002 -8.010 19.021", "Ge -4.001 -6.005 20.443", "Ge -6.006 -1.988 21.864", "Ge -10.017 -8.008 23.285", "Ge -3.997 -3.991 24.706", "Ge -4.001 -1.990 26.136", "Ge -10.012 -5.993 27.554", "Ge -1.980 -3.985 28.977", "Ge -7.994 -8.007 30.373", "Ge -1.997 -3.999 17.600", "Ge -8.016 -8.010 19.021", "Ge -8.013 -6.004 20.443", "Ge -1.993 -1.986 21.863", "Ge -6.005 -8.009 23.290", "Ge -8.011 -3.992 24.703", "Ge -8.006 -1.989 26.127", "Ge -6.003 -5.991 27.539", "Ge -6.006 -4.006 28.987", "Ge -4.008 -7.986 30.383", "Ge -6.010 -8.012 17.599", "Ge -8.015 -3.997 19.022", "Ge -8.013 -1.990 20.441", "Ge -6.007 -6.004 21.866", "Ge -6.004 -3.995 23.283", "Ge -3.994 -8.006 24.710", "Ge -3.992 -5.995 26.127", "Ge -6.008 -1.992 27.564", "Ge -10.017 -8.001 28.973", "Ge -3.987 -3.988 30.395", "Ge -10.023 -8.011 17.599", "Ge -4.002 -3.998 19.022", "Ge -4.001 -1.989 20.441", "Ge -10.019 -6.002 21.865", "Ge -1.993 -3.992 23.283", "Ge -8.013 -8.009 24.712", "Ge -8.012 -5.996 26.124", "Ge -1.985 -1.987 27.546", "Ge -5.999 -7.996 28.948", "Ge -8.010 -4.000 30.422", "Ge -8.024 -6.035 31.830", "Ge -1.975 -2.002 33.224", "Ge -1.980 0.035 34.600", "Ge -7.991 -3.686 36.117", "Ge -8.159 -0.359 36.225", "Ge -3.986 -5.987 31.822", "Ge -5.992 -1.886 33.217", "Ge -6.054 -0.006 34.853", "Ge -4.024 -3.993 35.902", "Ge -3.377 -2.008 37.264", "Ge -3.982 -1.974 31.803", "Ge -10.024 -6.082 33.285", "Ge -9.955 -4.052 34.634", "Ge -7.909 -7.928 36.099", "Ge -7.008 -6.285 37.791", "Ge -8.004 -1.958 31.802", "Ge -6.002 -5.965 33.223", "Ge -6.054 -3.893 34.577", "Ge -4.491 -5.960 37.302", "Ni -3.220 -5.626 39.316", "Ni -7.326 -4.050 38.377", "Ni -4.440 -7.873 38.692", "Pt -4.630 -1.444 39.465", "Ge -2.131 -1.265 39.564", "Ge -4.948 -3.907 39.072", "Ge -9.597 -4.250 38.550", "Ge -6.998 -1.741 38.866", "Ni -7.006 -0.676 40.943", "Ni -7.103 -7.157 40.062", "Ni -8.608 -2.911 40.403", "Ni -4.546 -4.451 41.374", "Ge -10.217 -4.485 41.228", "Ge -4.725 -6.790 40.757", "Ge -9.458 -7.061 40.093", "Ge -6.979 -4.828 40.603", "Ni -6.896 -3.682 42.633", "Ni -2.886 -2.169 41.721", "Ni -8.457 -5.971 42.127", "Ni -4.397 -7.439 43.019", "Ge -10.065 -7.535 42.869", "Ge -8.548 -1.759 42.439", "Ge -5.254 -2.130 41.885", "Ge -6.781 -7.850 42.326", "Ni -2.797 -5.203 43.443", "Ge -5.159 -5.134 43.583", "Ni -8.961 -2.117 37.644", "Ni -6.787 -6.703 44.340", "Ni -4.293 -0.954 43.834", "Ni -8.286 -2.459 44.692", "Ge -5.933 -2.508 44.591", "Ge -8.440 -4.803 44.138", "Ge -2.637 -2.856 43.996", "Ni -2.657 -1.683 46.009", "Ni -6.701 -0.184 45.116", "Ni -4.192 -3.958 45.516", "Ni -8.166 -5.469 46.398", "Ge -5.813 -5.531 46.284", "Ge -8.336 -7.809 45.850", "Ge -1.026 -0.131 45.245", "Ge -10.546 -5.880 45.690", "Ni -2.524 -4.716 47.696", "Ni -6.578 -3.209 46.813", "Ni -4.071 -7.004 47.191", "Ni -4.042 -0.474 48.109", "Ge -1.693 -0.540 47.996", "Ge -4.192 -2.812 47.541", "Ge -8.931 -3.139 46.931", "Ge -6.419 -0.872 47.386", "Ni -10.416 -7.733 49.401", "Ni -6.457 -6.237 48.500", "Ni -7.960 -1.978 48.893", "Ni -3.910 -3.532 49.791", "Ge -9.571 -3.555 49.635", "Ge -4.076 -5.843 49.188", "Ge -8.798 -6.161 48.638", "Ge -6.294 -3.894 49.077", "Ni -6.317 -2.747 51.090", "Ni -2.325 -1.275 50.253", "Ni -7.835 -4.987 50.592", "Ni -3.790 -6.486 51.420", "Ge -9.453 -6.553 51.405", "Ge -7.969 -0.804 50.916", "Ge -4.680 -1.191 50.345", "Ge -6.165 -6.935 50.761", "Ni -6.199 -5.740 52.740", "Ni -2.194 -4.257 51.806", "Ni -7.707 -8.020 52.254", "Ni -7.701 -1.494 53.126", "Ge -5.348 -1.563 53.013", "Ge -7.875 -3.816 52.664", "Ge -4.553 -4.173 52.068", "Ge -1.996 -1.960 52.549", "Ni -2.071 -0.742 54.432", "Ni -10.135 -7.265 53.550", "Ni -3.611 -3.020 53.936", "Ni -7.586 -4.522 54.818", "Ge -5.234 -4.591 54.704", "Ge -7.746 -6.860 54.256", "Ge -4.461 -7.197 53.663", "Ge -9.975 -4.928 54.112"]}, "notes_on_the_results": {"warnings": ["In r²SCAN the Fermi level of the clean and doped cells lies at or past a band edge of Ge. Carriers then limit the shift, which depends on the method's gap and the slab's thickness."]}, "run_times": ["r²SCAN relaxation in our DFT code, 19 runs (176 to 177 atoms): 602 to 1,483 s each on 16 vCPUs (AMD EPYC).", "search of the dopant's sites with the learned potential PET-MAD (176 atoms): 535 s on 16 vCPUs (Intel Xeon).", "r²SCAN single point in our DFT code, 10 runs (2 to 176 atoms): 5 to 220 s each on 16 vCPUs (AMD EPYC).", "r²SCAN single point in our DFT code, 12 runs (176 to 352 atoms): 300 to 2,345 s each on 32 vCPUs (AMD EPYC).", "HSE06 single point in our DFT code, 8 runs (176 atoms): 418 to 732 s each on 32 vCPUs (AMD EPYC).", "r²SCAN relaxation in our DFT code, 3 runs (352 atoms): 507 to 977 s each on 60 vCPUs (Intel Xeon).", "r²SCAN band edges of a bulk crystal in our DFT code, 2 runs (2 atoms): 6 to 7 s each on 16 vCPUs (AMD EPYC).", "HSE06 band edges of a bulk crystal in our DFT code (2 atoms): 9 s on 16 vCPUs (AMD EPYC)."]}